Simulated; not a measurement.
{"formula": "AcCl3", "space_group": "P6_3/m", "property": "point defect", "of": {"defect": "Mg on Ac's site"}, "method": {"name": "HSE06 supercell at one k-point, with the atoms held where r²SCAN+rVV10 left them after a search in PBEsol, and corrected for its size", "program": "VASP 6.6.1, with our DFT code for the band gap and the permittivities, and pydefect 0.10.1 for the correction", "known_error": "Only two deep acceptors' levels were checked, which were 0.06 and 0.13 eV deeper than measured; it binds localised holes less deeply than our study in r²SCAN, by up to 2 eV in the widest gaps."}, "notes": ["Charges from +3 to −1 were calculated, in a supercell of 48 atoms whose images lie 11.9 Å apart. There, at one mean-value k-point, away from Γ, VASP relaxed 20 defect structures with PBEsol, and then, with r²SCAN+rVV10, the best at each charge that the defect held. A relaxation stops, often at its first step in the second functional, once it is predicted to gain under 4 meV more in the first or 8 meV in the second, and that gain is counted. One that runs out of steps may have up to 50 meV left. The size correction (after Kumagai and Oba) uses a static permittivity of 7.0 to 9.3 by axis.", "The remaining notes are on the crystal's structure and ground state.", "The gap of a halide in r²SCAN+rVV10 is typically 25 to 35% too narrow, by our tests."], "caution": "Some of these results are doubtful; see the notes after them.", "structure": {"cell": {"a": 7.615, "c": 4.553}, "sites": [["Ac", "2c", "1/3", "2/3", 0.25], ["Cl", "6h", 0.3861, 0.0867, 0.25]], "relaxed_in": "r²SCAN+rVV10", "starting_structure": "a measured one from the Crystallography Open Database"}, "values": {"host_band_gap_eV": 6.37, "stable_charges": null, "transition_levels": [{"charges": "+3/+1", "above_valence_band_eV": null, "below_conduction_band_eV": null}, {"charges": "+1/-1", "above_valence_band_eV": 1.32, "below_conduction_band_eV": 5.06}]}, "ground_state": {"method": "r²SCAN+rVV10", "program": "our DFT code", "energy_above_hull_meV_per_atom": 0, "magnetic_order": "none"}, "notes_on_the_results": {"notes": ["VASP then ran HSE06 on four of the defect's structures and on the perfect cell, with the atoms held. Those are the states that were stable in r²SCAN or might become so, and the hybrid hasn't tested any other charge. The valence-band top is the perfect cell's highest level, moved by r²SCAN's step from its k-point to the true top, and the gap of 6.4 eV is HSE06's by our DFT code. These values leave out spin–orbit coupling, which narrows the ground state's gap by 0.05 eV.", "As the Fermi level rises through the gap, the defect's charge seems to go from +3 to +1, then −1. (+3/+1) isn't settled: at a charge of +2, its electron might trap itself in so polar a crystal, and no distortion that would trap it was calculated. Whatever that state's energy, the charges +3 and +1 cross 0.39 eV above the valence-band top and 5.98 eV below the conduction-band bottom. The charge of +1 may not be stable at all, since the state at a charge of +2 may lie lower. (+1/−1) lies 1.32 eV above the valence-band top and 5.06 eV below the conduction-band bottom. It takes more than one electron at once (negative U), and there the charge 0 lies 0.11 eV higher.", "Counting from the valence-band top, the study from r²SCAN+rVV10's energies, in the same gap, has (+3/+1) unsettled at 0.29 eV; (+1/0) unsettled at 0.70 eV; (0/−1) at 1.89 eV. That study's energy at a charge of 0 isn't plain r²SCAN's, whose self-interaction tends to spread a carrier. The trapped hole's energy is taken from its orbital, as calculated in the same structure without that carrier.", "At a charge of −1, it has 6 Cl at 2.53 to 2.76 Å, where Ac had 9 Cl at 3.02 to 3.04 Å (of which 3 Cl are now 3.88 to 3.91 Å away), and lies 0.8 Å off the site. At a charge of +1, it has 6 Cl at 2.38 to 2.66 Å, where Ac had 9 Cl at 3.02 to 3.04 Å (of which 3 Cl are now 3.43 to 4.16 Å away), and lies 1.0 Å off the site, and one Cl atom has moved 1.9 Å towards the defect's site, and two Cl have formed a bond of 2.21 Å. At a charge of +3, it has 5 Cl at 2.43 to 2.51 Å, where Ac had 9 Cl at 3.02 to 3.04 Å (of which 5 Cl are now 3.73 to 5.60 Å away), and lies 2.2 Å off the site, and 2 Cl atoms have moved 2.5 to 2.6 Å off their sites, and two Cl have formed a bond of 2.09 Å.", "With self-interaction taken out, the study in r²SCAN traps a hole 1.89 eV from the valence-band top, at a charge of 0. Methods can differ by half an eV or more on such a carrier, even on one structure.", "At a charge of +3 it has moved so far that it is really an interstitial beside a vacancy. This Mg has no valence electron left to give once the defect's charge is −1, so at +1 and +3 the further holes are on the host's atoms. Only the nearest neighbours are listed, so longer bonds may be left out.", "HSE06 often makes so wide a gap too narrow, by a few tenths of an eV or, in the widest, by over 2 eV, so levels may lie further from one edge or both than is given, and one just inside the true gap may be missed.", "The remaining notes are on the crystal's structure and ground state.", "Learned potentials relaxed some other structures of this formula and put them higher, and DFT didn't calculate them, so one may still be lower."]}, "run_times": {"this_property": ["Our DFT code, r²SCAN single point, 2 runs (8 atoms): 4 s (45 k-points) and 9 s (200 k-points) on 4 vCPUs (AMD EPYC).", "Our DFT code, r²SCAN single point with band energies, 3 runs (8 atoms): from 4 s (45 k-points, bands at 11 k-points) to 10 s (112 k-points, bands at 4 k-points) on 4 vCPUs (AMD EPYC), summing to 23 s.", "Our DFT code, HSE06 single point with band energies (8 atoms, 36 k-points, bands at 1 k-point): 40 s on 16 vCPUs (AMD EPYC).", "Our DFT code, r²SCAN DFPT Γ-point phonons, permittivity and Born charges with their ground state (8 atoms, 45 k-points, 96-point k-mesh for the field's response in a reduced basis, 640-point k-mesh for the sum of the electric susceptibility): 2.0 min on 16 vCPUs (AMD EPYC).", "pydefect, finite-size charge corrections, 39 runs: 2 to 5 s each on 4 vCPUs (Intel Xeon), summing to 85 s.", "Its runs, timed or not, include those on the perfect crystal, and the semilocal search for the defect's structures."]}}